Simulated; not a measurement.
{"formula": "BaCaMg", "space_group": "P4/nmm", "property": "electric field gradients and quadrupole couplings", "method": {"name": "r²SCAN", "program": "dft", "known_error": "In our tests on 74 crystals, none a known magnet or with a U, 83 quadrupole couplings lay typically 10% from the measured ones, but small ones can be far off, and in four salts with nearly degenerate d orbitals Fe's Mössbauer splittings were mostly 1.6 to 3 times too large."}, "notes": ["The gradients are for atoms at rest. Vzz is the tensor's principal value of largest size. A coupling is the size of eQVzz/h, for the isotope's tabulated quadrupole moment Q (Stone, IAEA, INDC(NDS)-0833, 2021).", "The gradients are those of the magnetic state, whose order, uneven filling of the orbitals or slight distortion can give a site a gradient or an asymmetry that the structure's symmetry forbids. Where it makes a site's atoms differ, the largest is given. An NQR line leaves out the hyperfine field of that order, which would split it."], "caution": "Some of these results are doubtful; see the notes after them.", "values": {"sites": {"Ba": {"Vzz_1e21_V_per_m2": 2.44, "asymmetry": 0.0, "isotope": "137Ba", "quadrupole_coupling_size_MHz": 13.9, "highest_NQR_line_MHz": 6.95}, "Ca": {"Vzz_1e21_V_per_m2": 0.27, "asymmetry": 0.0, "isotope": "43Ca", "quadrupole_coupling_size_MHz": 0.267, "highest_NQR_line_MHz": 0.057}, "Mg": {"Vzz_1e21_V_per_m2": -0.27, "asymmetry": 0.0, "Vzz_axis": "along c", "isotope": "25Mg", "quadrupole_coupling_size_MHz": 1.28, "highest_NQR_line_MHz": 0.384}}}, "structure": {"origin_choice": 2, "cell": {"a": 5.343, "c": 9.544}, "sites": [["Ba", "2c", 0.25, 0.25, 0.3515], ["Ca", "2a", 0.75, 0.25, 0], ["Mg", "2c", 0.25, 0.25, 0.7634]], "relaxed_in": "r²SCAN", "starting_structure": "a calculated one from the Alexandria database"}, "ground_state": {"method": "r²SCAN", "program": "dft", "energy_above_hull_meV_per_atom": 67, "magnetic_order": "ferromagnetic", "kind_of_order_is_decided_in_this_method": false}, "notes_on_the_results": {"notes": ["At Ba and Ca, a coarser mesh of k-points may change the gradient by up to a quarter, or by 0.04 × 10²¹ V/m² where it is small.", "The remaining notes are on the crystal's structure and ground state.", "Another structure of this formula, one from Alexandria in space group I4mm, lies 26 meV per atom below the crystal.", "The magnetic order is undecided, since a rougher run with opposed spins, which are slight within the atomic spheres, ended near or below parallel spins and wasn't followed up. DFT often gives a metal weak moments that the real one lacks, so this one's may not be real."]}, "run_times": {"this_property": ["r²SCAN single point with electric field gradients, 2 runs (6 atoms, spin-polarised): 37 s (720 k-points) and 70 s (1,452 k-points) on 16 vCPUs (Intel Xeon)."]}}